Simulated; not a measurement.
{"formula": "Ba2LaInTe4", "space_group": "P2/m", "property": "spin–orbit splittings at the band edges", "method": {"name": "r²SCAN with spin–orbit coupling", "program": "dft", "known_error": "In our tests on 11 semiconductors with no atom heavier than tellurium, r²SCAN's split-off energies were typically 5% under the measured ones (in Carrier and Wei, arXiv:cond-mat/0403409), while its gaps are usually too narrow, and its spin splittings have had only one test against measurement (Sakano et al., arXiv:1205.3005)."}, "notes": ["The bands, and so the gap, were made self-consistent with spin–orbit coupling, with no atom moved.", "The crystal has an inversion, which with time reversal keeps every level twofold, so no band's spins are split.", "Coordinates of k are in the reciprocal axes of the conventional cell."], "caution": "The crystal's structure or ground state is in some doubt; see the notes after the results.", "structure": {"cell": {"a": 8.156, "b": 4.807, "c": 8.488, "beta": 108.87}, "sites": [["Ba", "1a", 0, 0, 0], ["Ba", "1f", 0, 0.5, 0.5], ["La", "1e", 0.5, 0.5, 0], ["In", "1g", 0.5, 0, 0.5], ["Te", "2m", 0.2714, 0, 0.764], ["Te", "2n", 0.2665, 0.5, 0.242]], "relaxed_in": "r²SCAN+rVV10", "starting_structure": "a calculated one from the Alexandria database"}, "values": {"r²SCAN_gap_without_the_coupling_eV": 0.23, "r²SCAN_gap_with_the_coupling_eV": 0.2, "valence_top_at": "zone-boundary point k = (0, 0, 0.5)", "conduction_bottom_at": "Γ", "valence_spin_splitting_meV": 0, "valence_spin_splitting_coefficient_α_eV_Å": 0, "conduction_spin_splitting_meV": 0, "conduction_spin_splitting_coefficient_α_eV_Å": 0}, "ground_state": {"method": "r²SCAN+rVV10", "program": "dft", "energy_above_hull_meV_per_atom": 97, "magnetic_order": "none"}, "notes_on_the_results": {"notes": ["Without the coupling, neither edge is a threefold level that lies clear of the other bands, so no split-off energy is given.", "The remaining notes are on the crystal's structure and ground state.", "In r²SCAN+rVV10, a gap as narrow as this crystal's is often half the real one, or less."]}, "run_times": {"this_property": ["r²SCAN single point, 2 runs (8 atoms): 8 s (32 k-points) and 16 s (120 k-points) on 4 vCPUs (AMD EPYC).", "r²SCAN single point with band energies (8 atoms, 80 k-points, bands at 147 k-points): 15 s on 16 vCPUs (AMD EPYC).", "r²SCAN single point with band energies, 2 runs (8 atoms, 80 k-points): 12 s (bands at 10 k-points) and 22 s (bands at 36 k-points) on 4 vCPUs (AMD EPYC).", "r²SCAN+SOC single point with band energies (8 atoms, 54 k-points, with a search for the band edges over many further k-points): 12 s on 16 vCPUs (AMD EPYC).", "Together these used 11 vCPU-minutes."]}}